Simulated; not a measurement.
{"formula": "CaAgTeF", "space_group": "P4/nmm", "property": "shifts of the vibrations at Γ with pressure", "method": {"name": "harmonic modes at Γ, from force constants by perturbation theory in r²SCAN, in cells with 2% less and more volume, with the shape and atoms relaxed", "program": "The DFT code, with our own scripts for the modes and their slopes", "known_error": "In our tests on 14 insulators without moments, half of 62 measured slopes, all under 10 cm⁻¹ per GPa, were met within 0.4, and nine in ten within 1.1."}, "notes": ["A Grüneisen parameter is −d ln ν/d ln V, and a slope is that times the frequency over the bulk modulus, both at zero pressure and 0 K.", "In our tests, two codes' Grüneisen parameters differed by up to 0.15 for lines above 170 cm⁻¹, and mostly by up to 0.4 for those from 90 to 150, and none under 90 was compared. For a line near 90 cm⁻¹ that pressure softens fast, they were −5.9 and −4.4.", "Polar modes are taken at their transverse frequencies.", "The values leave out spin–orbit coupling.", "The remaining notes are on the crystal's structure and ground state.", "r²SCAN puts Cu's and Ag's filled d levels too high, so such a compound's gap is typically 0.6 to 1.1 eV too narrow, and can close.", "With spin–orbit coupling a gap in r²SCAN is usually too narrow, so it needn't be nearer the real one than the gap without."], "structure": {"origin_choice": 2, "cell": {"a": 4.147, "c": 9.682}, "sites": [["Ag", "2a", 0.75, 0.25, 0], ["Ca", "2c", 0.25, 0.25, 0.375], ["Te", "2c", 0.25, 0.25, 0.79], ["F", "2b", 0.75, 0.25, 0.5]], "relaxed_in": "r²SCAN", "starting_structure": "a calculated one from the Alexandria database"}, "values": {"highest_mode_slope_cm-1_per_GPa": 5.6, "highest_mode_gruneisen_parameter": 1.16, "least_gruneisen_parameter_of_modes_from_50_cm-1": 0.91, "modes": [{"frequency_cm-1": 51, "symmetry": "Eu", "allowed_in": "infrared", "gruneisen_parameter": 3.0, "slope_cm-1_per_GPa": 2.6, "kinetic_energy_and_motion": "Ag 60%, Ca 17%"}, {"frequency_cm-1": 71, "symmetry": "Eg", "allowed_in": "Raman", "gruneisen_parameter": 1.9, "slope_cm-1_per_GPa": 2.2, "kinetic_energy_and_motion": "Te 77%, Ag 20%"}, {"frequency_cm-1": 72, "symmetry": "B1g", "allowed_in": "Raman", "gruneisen_parameter": 2.1, "slope_cm-1_per_GPa": 2.6, "kinetic_energy_and_motion": "Ag 100%"}, {"frequency_cm-1": 100, "symmetry": "Eu", "allowed_in": "infrared", "gruneisen_parameter": 3.6, "slope_cm-1_per_GPa": 6.1, "kinetic_energy_and_motion": "Te 43%, Ca 36%, F 18%"}, {"frequency_cm-1": 108, "symmetry": "A2u", "allowed_in": "infrared", "gruneisen_parameter": 1.6, "slope_cm-1_per_GPa": 2.9, "kinetic_energy_and_motion": "Ca 59%, Ag 26%"}, {"frequency_cm-1": 115, "symmetry": "Eg", "allowed_in": "Raman", "gruneisen_parameter": 2.6, "slope_cm-1_per_GPa": 5.2, "kinetic_energy_and_motion": "Ag 80%, Te 19%"}, {"frequency_cm-1": 128, "symmetry": "A1g", "allowed_in": "Raman", "gruneisen_parameter": 1.5, "slope_cm-1_per_GPa": 3.3, "kinetic_energy_and_motion": "Te 97%"}, {"frequency_cm-1": 128, "symmetry": "A2u", "allowed_in": "infrared", "gruneisen_parameter": 2.5, "slope_cm-1_per_GPa": 5.5, "kinetic_energy_and_motion": "Te 50%, Ag 36%"}, {"frequency_cm-1": 163, "symmetry": "Eg", "allowed_in": "Raman", "gruneisen_parameter": 2.2, "slope_cm-1_per_GPa": 6.1, "kinetic_energy_and_motion": "Ca 95%"}, {"frequency_cm-1": 213, "symmetry": "A1g", "allowed_in": "Raman", "gruneisen_parameter": 0.91, "slope_cm-1_per_GPa": 3.3, "kinetic_energy_and_motion": "Ca 97%"}, {"frequency_cm-1": 214, "symmetry": "Eu", "allowed_in": "infrared", "gruneisen_parameter": 2.44, "slope_cm-1_per_GPa": 9.0, "kinetic_energy_and_motion": "F 67%, Ca 33%; stretches Ca–F"}, {"frequency_cm-1": 225, "symmetry": "B1g", "allowed_in": "Raman", "gruneisen_parameter": 1.44, "slope_cm-1_per_GPa": 5.6, "kinetic_energy_and_motion": "F 100%; stretches Ca–F"}, {"frequency_cm-1": 269, "symmetry": "Eg", "allowed_in": "Raman", "gruneisen_parameter": 1.49, "slope_cm-1_per_GPa": 6.9, "kinetic_energy_and_motion": "F 99%; stretches Ca–F"}, {"frequency_cm-1": 279, "symmetry": "A2u", "allowed_in": "infrared", "gruneisen_parameter": 1.16, "slope_cm-1_per_GPa": 5.6, "kinetic_energy_and_motion": "F 78%, Ca 15%; stretches Ca–F"}], "bulk_modulus_GPa": 58, "percent_change_of_axes_for_1_percent_of_volume": {"a": 0.29, "c": 0.42}}, "ground_state": {"method": "r²SCAN", "program": "dft", "energy_above_hull_meV_per_atom": 38, "magnetic_order": "none"}, "notes_on_the_results": {"notes": ["A separate calculation of its harmonic spectrum, by frozen waves, found no imaginary mode at its own wavevectors."]}, "run_times": {"this_property": ["r²SCAN relaxation in a fixed cell, 7 runs (8 atoms, 256 k-points): from 11 s (1 step) to 33 s (3 steps) on 4 vCPUs (AMD EPYC), summing to 2.3 min.", "r²SCAN DFPT Γ-point phonons with their ground state, 3 runs (8 atoms, 100 k-points): 18 to 26 s each on 16 vCPUs (Intel Xeon), summing to 65 s.", "Together these used 27 vCPU-minutes."]}}